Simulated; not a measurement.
{"material": "amorphous SiO₂/largely crystalline HfO₂ with an oxide layer of 75% Ge and 25% Nb", "family": "dipole layers between amorphous silica and largely crystalline hafnia", "design": {"dopant": "Nb", "codopant": "Ge", "share": 75}, "added_cations_1e14_per_cm2": {"Ge": 5.44, "Nb": 1.81}, "method": "Learned potentials made this structure. NEP89 quenched the two films, and PET-MAD relaxed them, and then, with every mass set to 25 u, melted the middle of the stack at 5000 K, held it at 3200 K for 4.5 ps, cooled it to 1400 K in 9 ps and then to 100 K, and relaxed it. r²SCAN at 500 eV (PAW, Γ point, dipole correction) then relaxed it for up to 12 steps, towards 0.12 eV/Å. Atoms tagged 0 stayed where the potentials put them, and those tagged 2 moved as one body. The undoped stacks' and crystalline oxides' values were calculated beforehand in the DFT code, with the same PAW files. A threshold shift is the vacuum step of a blank, which is the same stack with a layer of HfO₂, less this stack's.", "check_against_measurements": "This method missed its check: for six elements, differences between mean shifts were 0.32 V off, where 0.25 was allowed and predicting no change gives 0.44. That supports a large change's direction, and not its size. The other quantities are unchecked. No measured shift was compared for Ge. No measured shift was compared for Nb.", "limits": "There is no silicon channel, gate metal or fixed charge, and the layer was put at the interface by hand. The potentials have no explicit long-range electrostatics. PET-MAD's energies favour large dipoles more than r²SCAN's do, so it probably exaggerates differences between layers. The slab's free faces can set its gap. The melt's height is fixed by an assumed volume for each oxide, which the added thickness mostly repeats.", "note": "This is one small glass. Its step scatters from glass to glass by 0.6 to 1.2 V, depending on the layer, so only the mean of many is a prediction. A state's shares are as the DFT code divides it among the atoms, and another division would give other shares.", "zero_of_the_shifts": "The blank only adds HfO₂ to HfO₂, which should shift nothing, yet its vacuum step lies 0.26 ± 0.05 V from that of the stack with no layer, for an unknown cause. So the zero of these shifts is unsure by about that much, and those from the blank were mostly more negative than the measured ones. This layer's mean shift is negative from the blank and positive from the stack with no layer, so the calculation doesn't show which way it moves a threshold.", "threshold_shift_of_all_cells_V": {"mean": -0.084, "standard_error": 0.078, "cells": 128, "mean_from_the_stack_with_no_layer": 0.18}, "r2SCAN": {"vacuum_step_hafnia_less_silica_eV": -0.6, "slab_gap_eV": 3.155, "highest_filled_state_shares": {"Si": 0.0, "O": 0.95, "Hf": 0.05, "Ge": 0.0, "Nb": 0.0}, "lowest_empty_state_shares": {"Si": 0.01, "O": 0.35, "Hf": 0.02, "Ge": 0.04, "Nb": 0.58}, "threshold_shift_V": -0.873, "largest_force_left_eV_per_angstrom": 0.215, "dopants": {"Ge": {"effective_coordination_number": 4.11, "oxygen_bond_angstrom": 1.775, "share_of_its_oxygens_on_Si": 0.05, "share_of_its_oxygens_on_Hf": 0.76}, "Nb": {"effective_coordination_number": 4.63, "oxygen_bond_angstrom": 1.91, "share_of_its_oxygens_on_Si": 0.2, "share_of_its_oxygens_on_Hf": 0.6}}, "Si_O_Si_bridges": 44, "oxygens_on_one_Si": 8, "O_O_bonds": 0}, "structure_from_the_learned_potentials": {"cell_angstrom": [10.5, 10.5, 29.0], "elements": "Si Si O O O O O Si O O Si O O O Si O O O Si O O Si Si O O O O Si O O O O Si O Si O Si O Si O O O O O Si O Si Si Si O O Si Si O O O O O O Si O O O O O Si O Si Si O Si O O O O Hf O Hf Hf Hf O O O O O O Hf Hf Hf O O O Hf Hf Hf O O O O O Hf O O O O Hf Hf O O Hf O Hf O O O Hf Hf O O O Hf Hf O O Hf O Hf Hf O Hf O Hf O O O O O O O O O O O O Ge O Ge Nb O O O Ge Ge O Ge O O O O Nb O O O O O O Ge O O", "tags": "0001110101000000110010010001101100011110110111111000000001011011000101102221221221121121121221121121222211112222121212121211112221221111111122221111111111111111111111111", "positions_angstrom": [[7.484, 8.54, 6.108], [7.099, 0.85, 6.097], [1.597, 6.34, 5.766], [2.02, 10.241, 12.555], [7.858, 4.719, 13.982], [8.739, 0.295, 11.482], [4.735, 9.194, 8.775], [1.761, 8.965, 11.556], [6.748, 2.186, 5.23], [5.19, 9.667, 11.47], [2.865, 2.581, 6.233], [6.34, 3.605, 7.341], [8.898, 7.745, 6.155], [1.711, 3.65, 5.796], [1.023, 4.974, 6.408], [5.766, 0.5, 6.996], [2.478, 4.959, 12.634], [1.487, 6.19, 10.335], [5.43, 6.338, 5.872], [4.28, 2.982, 5.593], [5.719, 1.682, 11.839], [6.027, 9.98, 8.247], [9.657, 0.68, 7.927], [9.974, 2.547, 11.37], [5.428, 6.012, 7.487], [2.886, 7.628, 7.723], [1.308, 4.886, 8.009], [2.72, 3.658, 13.612], [4.134, 3.722, 10.006], [9.919, 5.189, 6.216], [6.411, 0.379, 9.558], [6.462, 7.048, 12.821], [6.574, 5.019, 8.124], [10.076, 2.051, 8.721], [5.82, 3.424, 5.8], [1.692, 2.789, 10.028], [5.256, 0.662, 10.714], [2.036, 2.377, 12.83], [2.576, 6.183, 11.566], [6.456, 7.503, 5.442], [3.872, 1.16, 10.006], [10.084, 4.544, 9.747], [7.07, 8.876, 7.656], [2.257, 7.605, 12.304], [5.069, 4.851, 10.689], [6.338, 5.055, 9.695], [9.202, 1.561, 12.38], [1.504, 0.999, 13.45], [9.301, 9.569, 10.582], [3.097, 2.569, 7.833], [2.08, 8.963, 5.637], [1.762, 10.338, 6.467], [2.645, 7.499, 6.118], [8.332, 1.097, 7.117], [2.472, 10.2, 7.911], [7.482, 9.965, 5.297], [10.321, 6.966, 8.166], [2.547, 8.942, 10.141], [4.007, 6.961, 5.429], [0.526, 5.741, 9.125], [10.32, 0.953, 13.482], [2.395, 1.121, 5.712], [9.46, 10.01, 9.041], [5.81, 4.483, 12.055], [0.201, 0.15, 6.797], [9.241, 6.435, 7.045], [7.943, 5.784, 7.737], [0.086, 2.991, 9.941], [3.154, 8.936, 8.645], [0.168, 8.974, 11.202], [3.182, 2.546, 9.448], [5.884, 4.93, 5.144], [5.615, 4.219, 21.839], [5.617, 7.719, 21.833], [8.142, 0.725, 22.034], [7.942, 5.744, 18.481], [8.139, 7.724, 22.03], [4.358, 0.719, 23.417], [4.614, 0.974, 19.68], [9.608, 4.221, 23.428], [2.888, 7.716, 22.024], [7.963, 7.552, 15.071], [4.01, 2.869, 19.95], [0.368, 0.732, 21.835], [1.336, 4.293, 17.709], [6.566, 4.044, 18.272], [4.36, 4.217, 23.422], [6.122, 2.998, 13.244], [10.079, 0.607, 15.774], [5.648, 2.471, 23.796], [1.976, 3.801, 15.057], [0.364, 4.219, 21.846], [9.608, 7.722, 23.417], [5.409, 7.735, 19.71], [0.342, 4.35, 19.706], [3.209, 2.465, 23.851], [1.637, 9.322, 20.224], [8.954, 3.767, 18.979], [0.4, 9.474, 23.78], [1.692, 1.051, 15.082], [1.776, 9.47, 22.312], [0.366, 7.718, 21.835], [2.892, 0.722, 22.026], [3.209, 9.467, 23.838], [6.834, 6.0, 20.194], [1.006, 0.586, 19.39], [5.172, 4.415, 19.847], [0.041, 9.175, 15.529], [8.458, 5.977, 23.85], [9.612, 0.723, 23.42], [5.619, 0.729, 21.837], [1.772, 2.469, 22.325], [0.576, 6.148, 15.474], [5.648, 9.47, 23.784], [4.522, 9.455, 19.814], [7.024, 5.972, 22.322], [2.034, 2.565, 16.612], [8.14, 4.222, 22.042], [3.949, 2.728, 16.764], [3.21, 5.972, 23.848], [0.444, 7.683, 19.679], [7.027, 9.474, 22.321], [1.096, 2.506, 20.101], [1.512, 5.949, 20.194], [6.545, 9.506, 15.658], [6.63, 2.502, 20.319], [4.357, 7.716, 23.412], [1.772, 5.966, 22.324], [8.461, 9.472, 23.848], [9.779, 7.518, 16.142], [0.398, 5.974, 23.796], [7.024, 2.473, 22.327], [5.471, 0.641, 15.424], [7.238, 9.186, 20.11], [3.368, 6.049, 16.756], [10.022, 9.494, 18.976], [5.039, 8.202, 15.551], [5.684, 5.619, 15.222], [8.609, 7.703, 17.832], [9.58, 6.088, 19.637], [8.46, 2.472, 23.856], [5.648, 5.97, 23.789], [0.4, 2.469, 23.799], [2.888, 4.218, 22.039], [7.03, 6.268, 14.319], [7.135, 9.656, 13.598], [5.487, 2.021, 16.471], [8.087, 9.684, 18.524], [8.023, 2.194, 13.206], [8.084, 8.495, 10.826], [0.902, 7.207, 17.733], [8.286, 3.84, 15.521], [7.572, 2.592, 18.875], [4.224, 6.142, 19.846], [4.946, 6.696, 16.407], [5.976, 1.498, 18.09], [9.451, 2.603, 15.694], [6.647, 3.014, 15.531], [8.527, 5.23, 16.558], [6.707, 8.758, 12.123], [6.432, 9.263, 17.668], [5.934, 6.682, 17.863], [2.852, 0.834, 18.723], [8.479, 1.073, 18.801], [4.085, 6.143, 10.922], [8.332, 10.312, 16.399], [1.645, 5.848, 16.815], [0.583, 1.221, 17.418], [4.246, 3.231, 13.88]]}, "structure_after_r2SCAN": {"cell_angstrom": [10.5, 10.5, 29.0], "elements": "Si Si O O O O O Si O O Si O O O Si O O O Si O O Si Si O O O O Si O O O O Si O Si O Si O Si O O O O O Si O Si Si Si O O Si Si O O O O O O Si O O O O O Si O Si Si O Si O O O O Hf O Hf Hf Hf O O O O O O Hf Hf Hf O O O Hf Hf Hf O O O O O Hf O O O O Hf Hf O O Hf O Hf O O O Hf Hf O O O Hf Hf O O Hf O Hf Hf O Hf O Hf O O O O O O O O O O O O Ge O Ge Nb O O O Ge Ge O Ge O O O O Nb O O O O O O Ge O O", "tags": "0001110101000000110010010001101100011110110111111000000001011011000101102221221221121121121221121121222211112222121212121211112221221111111122221111111111111111111111111", "positions_angstrom": [[7.484, 8.54, 6.108], [7.099, 0.85, 6.097], [1.597, 6.34, 5.766], [2.03, 10.268, 12.502], [7.776, 4.645, 13.775], [8.705, 0.268, 11.385], [4.735, 9.194, 8.775], [1.759, 8.966, 11.545], [6.748, 2.186, 5.23], [5.141, 9.686, 11.432], [2.865, 2.581, 6.233], [6.34, 3.605, 7.341], [8.898, 7.745, 6.155], [1.711, 3.65, 5.796], [1.023, 4.974, 6.408], [5.766, 0.5, 6.996], [2.479, 4.969, 12.649], [1.445, 6.178, 10.353], [5.43, 6.338, 5.872], [4.28, 2.982, 5.593], [5.693, 1.717, 11.74], [6.027, 9.98, 8.247], [9.657, 0.68, 7.927], [9.932, 2.547, 11.342], [5.428, 6.012, 7.487], [2.886, 7.628, 7.723], [1.308, 4.886, 8.009], [2.676, 3.661, 13.631], [4.11, 3.73, 9.978], [9.919, 5.189, 6.216], [6.406, 0.383, 9.544], [6.401, 7.019, 12.582], [6.574, 5.019, 8.124], [10.076, 2.051, 8.721], [5.82, 3.424, 5.8], [1.675, 2.802, 10.031], [5.217, 0.66, 10.674], [1.908, 2.424, 12.864], [2.547, 6.184, 11.574], [6.456, 7.503, 5.442], [3.828, 1.152, 9.975], [10.056, 4.544, 9.721], [7.07, 8.876, 7.656], [2.233, 7.61, 12.306], [5.021, 4.872, 10.659], [6.316, 5.062, 9.69], [9.153, 1.524, 12.303], [1.461, 0.992, 13.412], [9.308, 9.534, 10.531], [3.097, 2.569, 7.833], [2.08, 8.963, 5.637], [1.762, 10.338, 6.467], [2.645, 7.499, 6.118], [8.332, 1.097, 7.117], [2.472, 10.2, 7.911], [7.482, 9.965, 5.297], [10.321, 6.966, 8.166], [2.549, 8.922, 10.134], [4.007, 6.961, 5.429], [0.512, 5.736, 9.124], [10.282, 0.885, 13.373], [2.395, 1.121, 5.712], [9.49, 9.979, 8.996], [5.718, 4.514, 12.043], [0.201, 0.15, 6.797], [9.241, 6.435, 7.045], [7.943, 5.784, 7.737], [0.069, 2.998, 9.935], [3.154, 8.936, 8.645], [0.17, 8.975, 11.182], [3.159, 2.55, 9.443], [5.884, 4.93, 5.144], [5.453, 4.211, 21.511], [5.455, 7.712, 21.504], [7.98, 0.718, 21.705], [7.844, 5.679, 18.233], [7.978, 7.716, 21.702], [4.196, 0.711, 23.088], [4.566, 1.044, 19.447], [9.446, 4.214, 23.1], [2.726, 7.708, 21.695], [7.761, 7.433, 14.922], [3.894, 2.928, 19.536], [0.206, 0.724, 21.507], [1.225, 4.076, 17.487], [6.487, 3.967, 17.998], [4.198, 4.209, 23.094], [6.064, 2.989, 13.173], [9.926, 0.506, 15.589], [5.486, 2.463, 23.468], [1.996, 3.864, 15.116], [0.202, 4.212, 21.517], [9.446, 7.715, 23.089], [5.288, 7.823, 19.316], [0.237, 4.309, 19.404], [3.047, 2.457, 23.523], [1.5, 9.288, 19.873], [8.837, 3.718, 18.737], [0.238, 9.466, 23.451], [1.624, 0.981, 15.035], [1.615, 9.462, 21.984], [0.204, 7.71, 21.506], [2.73, 0.714, 21.698], [3.048, 9.459, 23.509], [6.681, 5.998, 19.872], [0.775, 0.53, 19.201], [5.023, 4.527, 19.484], [-0.193, 9.07, 15.319], [8.297, 5.97, 23.522], [9.45, 0.715, 23.092], [5.457, 0.722, 21.509], [1.611, 2.462, 21.997], [0.401, 5.983, 15.034], [5.486, 9.462, 23.456], [4.346, 9.531, 19.422], [6.862, 5.964, 21.994], [2.045, 2.25, 16.735], [7.978, 4.215, 21.714], [3.95, 2.584, 16.498], [3.048, 5.964, 23.52], [0.336, 7.551, 19.29], [6.865, 9.466, 21.992], [0.978, 2.474, 19.838], [1.411, 5.909, 19.876], [6.432, 9.292, 15.478], [6.452, 2.39, 20.005], [4.195, 7.709, 23.084], [1.61, 5.959, 21.996], [8.299, 9.465, 23.52], [9.688, 7.321, 15.898], [0.237, 5.966, 23.468], [6.862, 2.465, 21.999], [5.44, 0.486, 15.169], [7.045, 9.235, 19.837], [3.159, 5.994, 16.489], [9.834, 9.403, 18.764], [4.896, 8.06, 15.3], [5.505, 5.487, 14.874], [8.529, 7.608, 17.6], [9.451, 6.022, 19.434], [8.299, 2.464, 23.528], [5.486, 5.963, 23.46], [0.238, 2.461, 23.471], [2.727, 4.21, 21.711], [6.891, 6.171, 14.069], [7.188, 9.559, 13.454], [5.464, 1.856, 16.219], [7.979, 9.667, 18.264], [7.961, 2.12, 13.128], [8.108, 8.442, 10.707], [0.687, 6.844, 17.371], [8.252, 3.771, 15.304], [7.477, 2.532, 18.616], [4.087, 6.238, 19.556], [4.754, 6.518, 16.102], [5.969, 1.328, 17.832], [9.393, 2.529, 15.501], [6.619, 2.925, 15.363], [8.491, 5.169, 16.322], [6.696, 8.74, 11.965], [6.304, 8.988, 17.474], [5.739, 6.454, 17.558], [2.643, 0.979, 18.348], [8.44, 1.04, 18.635], [4.028, 6.156, 10.873], [8.142, 10.287, 16.268], [1.511, 5.432, 16.272], [0.358, 1.05, 17.256], [4.18, 3.126, 13.794]]}, "run_times": ["melt and quench of 2 cells with the learned potential PET-MAD, 64 runs (169 atoms): 3,325 to 6,371 s each on 4 vCPUs (AMD EPYC, Intel Xeon).", "r²SCAN relaxation, 128 runs (169 atoms): 109 to 1,990 s each on 16 vCPUs (AMD EPYC, Intel Xeon).", "HSE06 single point, 4 runs (169 atoms): 419 to 728 s each on 16 vCPUs (AMD EPYC, Intel Xeon)."]}